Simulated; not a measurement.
{"material": "Al(001) on WSi₂(110) (molybdenum disilicide structure)", "family": "metal films on silicides and a germanide", "design": {"metal": "Al(001)", "substrate": "WSi2(110)"}, "interface": "Al(001) on WSi₂(110) (molybdenum disilicide structure)", "metal_structure": "fcc", "model": "A clean film on a clean face, at 0 K. It is strained to a common cell with at least six of its atoms to a layer, and never to a smaller one or a multiple of that, even where the two lattices match, so it usually meets the face at many different sites. The work of adhesion is the work to part them, or twice the metal's surface energy if that is less. The contact angle follows from it by the Young–Dupré equation.", "method": "r²SCAN+rVV10 with PAW at 450 eV, in the DFT code. The learned potential PET-MAD searched for the face's reconstruction and the film's placing, and DFT relaxed the lowest that it found, with the ceramic's lower half held and the film's outer layers rigid. There is no dipole correction. Each material's crystal and surface energy, and an insulator's band edges, were calculated once beforehand, and aren't among this design's timed runs.", "check_against_measurements": {"summary": "No measurement of wetting was found for these crystals, so the values are unchecked. On insulating oxides and halides, the same method's changes were 0.73 J/m² off, against 0.84 for predicting none.", "properties": {}}, "known_limit": "The work to part is the strained film's, while the metal's surface energy is the unstrained one. The contact angle, the cap on the work of adhesion and any interface energy therefore mix the two, and may be biased where the strain changes the film's area by over 5%, as it does in this cell. The size of that bias wasn't calculated.", "work_of_adhesion_J_per_m2": 2.39, "work_to_part_J_per_m2": 2.81, "work_to_part_before_sides_relax_J_per_m2": 3.1, "work_to_part_by_PET_MAD_J_per_m2": 2.4, "given_back_as_sides_relax_J_per_m2": {"film": 0.1, "ceramic": 0.18}, "contact_angle_degrees": 0, "metal_surface_energy_J_per_m2": 1.2, "ceramic_surface_energy_mean_of_both_faces_J_per_m2": 2.69, "first_layer_above_highest_ceramic_atom_angstrom": 2.17, "first_layer_to_nearest_ceramic_atom": {"Al–W": {"least_angstrom": 2.59, "mean_angstrom": 2.87, "film_atoms": 12, "film_atoms_near_the_least": 8, "near_means_within_angstrom": 0.35}, "Al–Si": {"least_angstrom": 2.46, "mean_angstrom": 2.66, "film_atoms": 12, "film_atoms_near_the_least": 8, "near_means_within_angstrom": 0.35}}, "in_the_top_angstrom_of_a_cell_of_the_bare_face": "2 Si and 1 W", "area_angstrom2": 88.3, "film_principal_strains": [-0.023, -0.0531], "angle_as_laid_between_film_shortest_in_plane_bond_and_face_shortest_repeat_degrees": 13.9, "k_mesh": [4, 2, 1], "crystals": ["WSi₂ is indexed in I4/mmm, with a = 3.205 Å, c = 7.796 Å, as DFT relaxed it. It started from the Crystallography Open Database's entry 1532195, which PET-MAD relaxed first."], "structure_relaxed_by_PET_MAD": {"cell_angstrom": [[6.739, 3.919, 0.0], [-2.327, 11.756, 0.0], [0.0, 0.0, 26.338]], "elements": ["W", "W", "W", "W", "W", "Si", "Si", "Si", "Si", "Si", "Si", "Si", "Si", "Si", "Si", "W", "W", "W", "W", "W", "Si", "Si", "Si", "Si", "Si", "Si", "Si", "Si", "Si", "Si", "W", "W", "W", "W", "W", "Si", "Si", "Si", "Si", "Si", "Si", "Si", "Si", "Si", "Si", "W", "W", "W", "W", "W", "Si", "Si", "Si", "Si", "Si", "Si", "Si", "Si", "Si", "Si", "Al", "Al", "Al", "Al", "Al", "Al", "Al", "Al", "Al", "Al", "Al", "Al", "Al", "Al", "Al", "Al", "Al", "Al", "Al", "Al", "Al", "Al", "Al", "Al", "Al", "Al", "Al", "Al", "Al", "Al", "Al", "Al", "Al", "Al", "Al", "Al", "Al", "Al", "Al", "Al", "Al", "Al", "Al", "Al", "Al", "Al", "Al", "Al"], "positions_angstrom": [[3.321, 9.796, 5.678], [-1.188, 9.796, 5.678], [1.042, 13.714, 5.678], [5.6, 5.877, 5.678], [1.091, 5.877, 5.678], [-1.136, 7.204, 5.501], [1.094, 11.122, 5.501], [3.324, 15.041, 5.501], [1.142, 3.285, 5.501], [3.372, 7.204, 5.501], [1.039, 8.469, 5.5], [3.269, 12.388, 5.5], [-1.24, 12.388, 5.5], [3.318, 4.55, 5.5], [5.548, 8.469, 5.5], [-0.049, 7.838, 7.82], [2.181, 11.756, 7.82], [0.0, 0.0, 7.82], [2.23, 3.919, 7.82], [4.46, 7.838, 7.82], [2.208, 9.15, 7.82], [4.438, 13.068, 7.82], [2.256, 1.312, 7.82], [4.486, 5.231, 7.82], [-0.023, 5.231, 7.82], [4.434, 10.444, 7.82], [-0.075, 10.444, 7.82], [4.483, 2.607, 7.82], [-0.026, 2.607, 7.82], [2.204, 6.526, 7.82], [3.329, 9.78, 10.096], [-1.197, 9.812, 10.068], [3.378, 1.945, 10.068], [5.589, 5.895, 10.095], [1.09, 5.877, 10.09], [-1.162, 7.186, 10.052], [1.069, 11.097, 10.053], [5.618, 3.275, 10.053], [1.115, 3.269, 10.052], [3.341, 7.185, 10.091], [1.067, 8.482, 10.054], [3.304, 12.396, 10.056], [1.114, 0.655, 10.058], [3.345, 4.565, 10.053], [5.581, 8.486, 10.097], [-0.07, 7.872, 12.291], [2.206, 11.714, 12.309], [-2.35, 11.793, 12.311], [2.253, 3.879, 12.288], [4.457, 7.835, 12.459], [2.177, 9.111, 12.296], [4.419, 13.122, 12.287], [-0.03, 13.022, 12.29], [4.441, 5.217, 12.296], [0.012, 5.248, 12.389], [4.481, 10.448, 12.299], [-0.114, 10.49, 12.284], [2.178, 14.3, 12.284], [0.004, 2.639, 12.299], [2.171, 6.502, 12.377], [5.718, 17.44, 14.546], [4.961, 14.678, 14.648], [4.369, 12.016, 14.544], [4.684, 22.896, 14.77], [3.56, 20.419, 14.793], [3.139, 17.827, 14.553], [2.171, 15.402, 14.538], [8.326, 16.639, 14.647], [7.574, 13.848, 14.539], [1.098, 21.344, 14.556], [7.404, 22.661, 14.789], [6.273, 20.169, 14.769], [7.367, 18.294, 16.709], [6.643, 15.657, 16.649], [5.923, 13.024, 16.711], [6.23, 24.183, 16.7], [5.476, 21.534, 16.894], [4.733, 18.883, 16.695], [4.023, 16.28, 16.74], [3.274, 13.699, 16.648], [2.518, 11.115, 16.741], [2.804, 22.2, 16.695], [2.113, 19.577, 16.863], [1.412, 16.961, 16.696], [5.692, 17.29, 18.843], [4.956, 14.678, 18.843], [4.221, 12.065, 18.843], [4.528, 23.168, 18.843], [3.793, 20.556, 18.843], [3.057, 17.943, 18.843], [2.322, 15.331, 18.843], [8.326, 16.637, 18.843], [7.591, 14.024, 18.843], [1.158, 21.209, 18.843], [7.162, 22.515, 18.843], [6.427, 19.902, 18.843], [7.376, 18.27, 20.838], [6.641, 15.657, 20.838], [5.906, 13.045, 20.838], [6.213, 24.148, 20.838], [5.477, 21.535, 20.838], [4.742, 18.923, 20.838], [4.007, 16.31, 20.838], [3.272, 13.698, 20.838], [2.536, 11.085, 20.838], [2.843, 22.188, 20.838], [2.108, 19.576, 20.838], [1.373, 16.964, 20.838]]}, "structure_relaxed_by_DFT": {"cell_angstrom": [[6.739, 3.919, 0.0], [-2.327, 11.756, 0.0], [0.0, 0.0, 26.338]], "elements": ["W", "W", "W", "W", "W", "Si", "Si", "Si", "Si", "Si", "Si", "Si", "Si", "Si", "Si", "W", "W", "W", "W", "W", "Si", "Si", "Si", "Si", "Si", "Si", "Si", "Si", "Si", "Si", "W", "W", "W", "W", "W", "Si", "Si", "Si", "Si", "Si", "Si", "Si", "Si", "Si", "Si", "W", "W", "W", "W", "W", "Si", "Si", "Si", "Si", "Si", "Si", "Si", "Si", "Si", "Si", "Al", "Al", "Al", "Al", "Al", "Al", "Al", "Al", "Al", "Al", "Al", "Al", "Al", "Al", "Al", "Al", "Al", "Al", "Al", "Al", "Al", "Al", "Al", "Al", "Al", "Al", "Al", "Al", "Al", "Al", "Al", "Al", "Al", "Al", "Al", "Al", "Al", "Al", "Al", "Al", "Al", "Al", "Al", "Al", "Al", "Al", "Al", "Al"], "positions_angstrom": [[3.321, 9.796, 5.678], [-1.188, 9.796, 5.678], [1.042, 13.714, 5.678], [5.6, 5.877, 5.678], [1.091, 5.877, 5.678], [-1.136, 7.204, 5.501], [1.094, 11.122, 5.501], [3.324, 15.041, 5.501], [1.142, 3.285, 5.501], [3.372, 7.204, 5.501], [1.039, 8.469, 5.5], [3.269, 12.388, 5.5], [-1.24, 12.388, 5.5], [3.318, 4.55, 5.5], [5.548, 8.469, 5.5], [-0.049, 7.838, 7.82], [2.181, 11.756, 7.82], [0.0, 0.0, 7.82], [2.23, 3.919, 7.82], [4.46, 7.838, 7.82], [2.208, 9.15, 7.82], [4.438, 13.068, 7.82], [2.256, 1.312, 7.82], [4.486, 5.231, 7.82], [-0.023, 5.231, 7.82], [4.434, 10.444, 7.82], [-0.075, 10.444, 7.82], [4.483, 2.607, 7.82], [-0.026, 2.607, 7.82], [2.204, 6.526, 7.82], [3.329, 9.781, 10.102], [-1.195, 9.807, 10.082], [3.376, 1.949, 10.082], [5.59, 5.893, 10.102], [1.09, 5.878, 10.103], [-1.166, 7.189, 10.071], [1.067, 11.095, 10.075], [5.613, 3.277, 10.075], [1.113, 3.268, 10.071], [3.339, 7.185, 10.11], [1.067, 8.487, 10.07], [3.307, 12.398, 10.076], [1.114, 0.661, 10.076], [3.347, 4.567, 10.07], [5.58, 8.489, 10.111], [-0.068, 7.87, 12.28], [2.21, 11.706, 12.305], [-2.355, 11.806, 12.306], [2.248, 3.885, 12.28], [4.458, 7.836, 12.44], [2.169, 9.099, 12.318], [4.409, 13.134, 12.317], [-0.025, 13.007, 12.317], [4.424, 5.219, 12.318], [0.01, 5.248, 12.424], [4.495, 10.452, 12.32], [-0.121, 10.506, 12.316], [2.184, 14.296, 12.316], [0.01, 2.657, 12.32], [2.169, 6.506, 12.417], [5.738, 17.507, 14.501], [4.956, 14.7, 14.653], [4.425, 12.002, 14.503], [4.715, 22.856, 14.745], [3.53, 20.398, 14.76], [3.157, 17.798, 14.511], [2.125, 15.419, 14.502], [8.344, 16.628, 14.654], [7.566, 13.803, 14.498], [1.087, 21.374, 14.511], [7.447, 22.689, 14.758], [6.253, 20.223, 14.746], [7.351, 18.332, 16.683], [6.648, 15.66, 16.648], [5.944, 12.992, 16.683], [6.238, 24.176, 16.682], [5.483, 21.539, 16.882], [4.73, 18.902, 16.681], [4.036, 16.283, 16.692], [3.276, 13.703, 16.655], [2.521, 11.122, 16.692], [2.822, 22.186, 16.682], [2.116, 19.581, 16.843], [1.405, 16.977, 16.684], [5.697, 17.294, 18.786], [4.962, 14.681, 18.786], [4.226, 12.069, 18.786], [4.533, 23.172, 18.786], [3.798, 20.559, 18.786], [3.063, 17.947, 18.786], [2.327, 15.334, 18.786], [8.331, 16.64, 18.786], [7.596, 14.028, 18.786], [1.164, 21.212, 18.786], [7.167, 22.519, 18.786], [6.432, 19.906, 18.786], [7.382, 18.273, 20.781], [6.646, 15.661, 20.781], [5.911, 13.048, 20.781], [6.218, 24.152, 20.781], [5.483, 21.539, 20.781], [4.747, 18.926, 20.781], [4.012, 16.314, 20.781], [3.277, 13.702, 20.781], [2.542, 11.089, 20.781], [2.848, 22.192, 20.781], [2.113, 19.58, 20.781], [1.378, 16.967, 20.781]]}, "work_of_adhesion_is_capped": "The calculated work to part is larger than the metal's own work of cohesion, so the work of adhesion is the latter. The work to part is the interface's, and a margin of under about 0.1 J/m² doesn't settle which would break first.", "run_times": ["search of a film's placings with PET-MAD (108 atoms): 74 s on 16 vCPUs (Intel Xeon).", "r²SCAN+rVV10 relaxation of a slab, 5 runs (48 to 108 atoms): 58 to 148 s each on 16 vCPUs (AMD EPYC, Intel Xeon)."]}